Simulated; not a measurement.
{"formula": "Cs3IO5", "space_group": "Cmcm", "property": "point defect", "of": {"defect": "interstitial Cu"}, "method": {"name": "r²SCAN supercell at one k-point, searched from several starting structures in PBEsol, corrected for its size, and set against HSE06's band edges", "program": "VASP 6.6.1, with our DFT code for the band edges and the permittivity, and pydefect 0.10.1 for the correction"}, "notes": ["Charges from +3 to −3 were calculated, in a supercell of 54 atoms whose images lie 9.7 Å apart. There, at one mean-value k-point, away from Γ, VASP relaxed 16 defect structures with PBEsol, and then, with r²SCAN, the best at each charge that the defect held. A relaxation stops, often at its first step in the second functional, once it is predicted to gain under 4 meV more in the first or 8 meV in the second, and that gain is counted. One that runs out of steps may have up to 50 meV left. The size correction (after Kumagai and Oba) uses a static permittivity of 7.9 to 9.3 by axis.", "Each charge's spin was chosen at a k-point that splits degenerate levels, and in PBEsol unless another came close there, so a higher one may be the true one. Only its likeliest places were calculated, so a lower one may have been missed. Only the nearest neighbours are listed, so longer bonds may be left out.", "The remaining notes are on the crystal's structure and ground state.", "The gap in r²SCAN is typically 20 to 30% too narrow, by our tests."], "caution": "Some of these results are doubtful; see the notes after them.", "structure": {"cell": {"a": 9.696, "b": 8.817, "c": 9.321}, "sites": [["Cs", "4c", 0, 0.2008, 0.25], ["Cs", "8e", 0.2711, 0, 0], ["I", "4c", 0, 0.7415, 0.25], ["O", "4c", 0, 0.5339, 0.25], ["O", "8f", 0, 0.1685, 0.5722], ["O", "8g", 0.1921, 0.7481, 0.25]], "relaxed_in": "r²SCAN", "starting_structure": "a calculated one from the Materials Cloud three-dimensional crystals database, as copied in the data set Massive Atomic Diversity"}, "values": {"stable_charges": null, "transition_levels": null, "formation_energy_with_fermi_level_at_valence_band_top_eV": null, "formation_energy_with_fermi_level_in_mid_gap_eV": null}, "ground_state": {"method": "r²SCAN", "program": "our DFT code", "energy_above_hull_meV_per_atom": 0, "magnetic_order": "none"}, "notes_on_the_results": {"notes": ["The band edges are HSE06's, by our DFT code, 4.0 eV apart. Aligned by the mean electrostatic potential, HSE06's valence-band top lies 0.86 eV below r²SCAN's, and its conduction-band bottom 0.34 eV above r²SCAN's, whose gap is 2.77 eV with the supercell's settings. These values leave out spin–orbit coupling, which hardly changes the ground state's gap. Unless it is said below, a deep level stays put while those edges move, so its depth changes by that edge's shift.", "The defect's levels aren't settled, since at a charge of −3 a run didn't finish or didn't settle.", "The study goes on without counting those runs of the defect, so none of the numbers below is settled. That leaves no calculated state at a charge of −3, though one there may be stable. It may lie far lower, so any formation energy below may be far too high, and any charge beyond those that were calculated is a guess. As the Fermi level rises through the gap, the defect's charge goes from +3 to +2, then +1, then 0, then −1, then −2. (+3/+2) lies 0.13 eV above the valence-band top and 3.85 eV below the conduction-band bottom. (+2/+1) lies 0.83 eV above the valence-band top and 3.15 eV below the conduction-band bottom. (+1/0) lies 2.57 eV above the valence-band top and 1.41 eV below the conduction-band bottom. (0/−1) lies 3.03 eV above the valence-band top and 0.95 eV below the conduction-band bottom. (−1/−2) lies 3.34 eV above the valence-band top and 0.63 eV below the conduction-band bottom.", "At a charge of +1, it has 3 O at 1.84 to 2.05 Å. At a charge of 0, with one unpaired electron and 90% of the atoms' spin on four O and one I, it has 3 O at 1.81 to 2.06 Å. At a charge of +2, with one unpaired electron and 54% of the atoms' spin on one Cu, it has 3 O at 1.81 to 1.90 Å, and one O atom has moved 0.8 Å towards it. At a charge of +3, it has 3 O at 1.80 to 1.91 Å, and one O atom has moved 0.9 Å towards it. At a charge of −1, with two unpaired electrons, it has 3 O at 1.81 to 2.02 Å, and 3 O atoms have moved 0.7 to 0.8 Å off their sites.", "Formation energy, not settled: 2.12 eV with the Fermi level in mid-gap (−0.82 eV at the valence-band top and 1.12 eV at the conduction-band bottom), with a chemical potential, counted from the element at 0 K, of −1.21 eV for Cu, in equilibrium with solid Cs₅IO₆ (structure by analogy), solid CsI from the Materials Project and solid Cs₄Cu₃O₆ (structure by analogy). By these energies the crystal can't form from I₂ and O₂ at 1000 K and 1 bar (−1.06 eV for I and −1.10 eV for O), so the growth that needs the least of those gases is taken, whether or not it is the best. Where the energy is below zero, the defect would form until it had moved the Fermi level.", "At a charge of 0 the defect can capture a hole from the valence-band top, which frees 2.57 eV. Its luminescence isn't settled, since its levels aren't, so these numbers are only for information. The atoms then move, by 8.4 amu^½ Å in mass-weighted distance, and give 1.34 eV to phonons, so the emission peaks at 1.23 eV. Of that relaxation, 0.36 eV is the correction for the cell's size, mostly for the ions' polarisation beyond it. The motion and its forces are only those within the cell. By the forces that set off that motion, the phonons' mean energy is 42 meV, and so the Huang–Rhys factor is 32. That makes the band 0.56 eV wide at half its height in the cold, and 0.68 eV at 300 K. The two states' parabolas cross 0.28 eV up, which is the classical barrier to capture without light. Any error in HSE06's gap passes into these energies.", "At a charge of +3 and −3 at least one starting structure didn't settle, or rearranged the whole cell, and is left out. Where Cu has a partly filled d or f shell, its levels are less sure, since r²SCAN misplaces such a shell. The spin isn't settled, since with no unpaired electrons the charge of −1 lies only about 0.11 eV higher than with two. That near the valence-band top, and at so high a charge, (+3/+2) may not lie in the gap at all, given the error of the correction for the cell's size."], "on_the_method": {"known_error": "This sort of defect wasn't checked systematically, but donors' levels deeper than 0.1 eV were 0.4 eV from measured ones on average, and anion vacancies' 0.6 eV; formation energies were 0.5 eV off for Schottky and Frenkel pairs, nearly all in halides, and a like calculation of neutral oxygen vacancies was 0.8 eV off."}}, "run_times": {"this_property": ["Our DFT code, r²SCAN single point (18 atoms, 32 k-points): 17 s on 4 vCPUs (AMD EPYC).", "Our DFT code, HSE06 single point (18 atoms, 32 k-points): 71 s on 16 vCPUs (AMD EPYC).", "Our DFT code, r²SCAN single point with band energies (18 atoms, 64 k-points, bands at 4 k-points): 28 s on 4 vCPUs (AMD EPYC).", "Our DFT code, r²SCAN DFPT Γ-point phonons, permittivity and Born charges with their ground state (18 atoms, 36 k-points, further k-points of its own for the field's response): 55 s on 16 vCPUs (Intel Xeon).", "pydefect, finite-size charge corrections, 19 runs: 2 s each on 4 vCPUs, summing to 38 s.", "Its runs, timed or not, include those on the perfect crystal, and any on an element, but not those behind its hull of competing phases."]}}